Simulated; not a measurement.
{"formula": "La5Ir3In2", "space_group": "I2_13", "property": "optical response and colour of a metal", "method": {"name": "r²SCAN", "program": "dft", "known_error": "In our tests on 21 metals, its reflectance near 633 nm missed the measured one by 4 percentage points in the median, but by 19 to 28 in copper, TiN and AuAl₂, and in an earlier test by 38 in VN."}, "notes": ["The spectrum is that of independent particles, without local fields or spin–orbit coupling. The free electrons' damping isn't calculated, but taken as 0.1 eV. The transitions between bands are smeared by 0.1 eV, and their lifetimes, which would smooth peaks and dips, are left out.", "A reflectance is a flat surface's at normal incidence, and the colour is that of its mirror reflection in daylight. They and ε are means over polarisations. The film is free-standing and has that mean ε, and the sunlight is AM1.5G. The sphere is far smaller than the wavelength, and a value for a range is a mean over photon energy. The dip is the lowest clear local minimum from 390 to 750 nm, and its place is only rough.", "r²SCAN misplaces the f levels of La, so the transitions from or to them are unreliable.", "The lowest plasmon is taken as the first energy at which ε₁ rises through zero with an ε₂ under 2, or under 5 if that zero is sharp. The strongest peak of energy loss can lie far higher. Over 8 eV ε₁ often grazes zero, so the plasmon can be many eV wide, and another zero could have counted. Its energy hasn't been tested against measurement."], "values": {"unscreened_plasma_energy_of_free_electrons_eV": 1.68, "lowest_plasmon_eV": 11.63, "interband_onset_eV": null, "reflectance_percent": {"450 nm": 49, "550 nm": 45, "633 nm": 43, "650 nm": 43}, "permittivity_at_633_nm": {"ε1": 6.2, "ε2": 14}, "dip_in_reflectance": {"wavelength_nm": 630, "reflectance_percent": 43}, "interband_ε2": {"0.5 eV": 83, "0.75 eV": 37, "1 eV": 21, "1.25 eV": 18, "1.5 eV": 18, "2 eV": 15, "3 eV": 17, "5 eV": 10}, "colour_CIELAB": {"L*": 73, "a*": -1, "b*": -4, "C*": 4}, "sunlight_absorbed_by_an_opaque_piece_percent": 49, "daylight_through_a_10_nm_film_percent": 27, "absorption_of_a_small_sphere_in_water_um2_per_um3": {"400 to 700 nm": 13, "700 to 1350 nm": 7.0}, "mean_interband_ε2_from_800_to_2500_nm": 30}, "structure": {"cell": {"a": 10.209}, "sites": [["La", "8a", 0.1052, 0.1052, 0.1052], ["La", "12b", 0.4316, 0, 0.25], ["Ir", "12b", 0.8844, 0, 0.25], ["In", "8a", 0.3025, 0.3025, 0.3025]], "relaxed_in": "r²SCAN", "starting_structure": "a guess, made by putting other elements into another crystal's structure, and relaxing or resizing it with learned potentials"}, "ground_state": {"method": "r²SCAN", "program": "dft", "energy_above_hull_meV_per_atom": 2, "magnetic_order": "none"}, "notes_on_the_results": {"notes": ["The mean ε₁ first rises through zero at 1.15 eV, but with an ε₂ of 19 that is too damped to count as a plasmon. The lowest zero that is sharp, or has little loss, is the plasmon at 11.63 eV.", "Up to 8 eV, the mean ε₂ of the transitions between bands has a local peak of 18 at 2.7 eV. It is already over 1 at 0.3 eV, the lowest energy that is looked at, so no onset is given. A clear window, in which it stays under 1 just above the plasmon, is looked for only where the plasmon lies under 5 eV.", "The absorption of a small sphere of it in water has no strong, clear peak between 0.5 and 5 eV, but rises to 53 μm² per μm³ by 5 eV. The sphere's plasmon needs ε₁ near −3.5 and a small ε₂."]}, "run_times": {"this_property": ["r²SCAN single point with independent-particle optics (20 atoms, 5×5×5 k-mesh, 431 bands, k·p interpolation between the k-points): 4.1 min on 4 vCPUs (Intel Xeon)."]}}